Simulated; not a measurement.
{"formula": "K2MnZr2S6", "space_group": "C2/m", "property": "relaxed structure and formation energy", "method": {"name": "r²SCAN+rVV10", "program": "dft"}, "notes": ["A learned potential took the relaxation's first steps, and DFT finished it. No distortion of lower symmetry was looked for, except any that an order of spins or orbitals brings, so the crystal may be unstable against one.", "The hull is built from a list of measured and predicted phases of these elements, in the same method. Most of those were relaxed by a learned potential and then loosely by DFT, which in a few left the potential's cell as it was.", "In our tests the cohesive energies of 22 transition metals missed by 0.4 eV per atom on average, and a compound carries its elements' errors in proportion.", "A label such as S1 counts that element's sites, in the structure's order.", "Our list of phases has no other structure of this formula, so none was compared.", "Its gap is called direct or indirect in the zone of the magnetic cell, which is twice as large as the crystal's primitive cell and folds its bands.", "Without a U, the gap in r²SCAN+rVV10 of a compound with moments on an open d shell can be several times too narrow.", "r²SCAN+rVV10 can choose the wrong magnetic order, or give one to a crystal that really has none."], "structure": {"cell": {"a": 6.459, "b": 11.199, "c": 7.702, "beta": 105.88}, "sites": [["K", "4g", 0, 0.1642, 0], ["Mn", "2c", 0, 0, 0.5], ["Zr", "4h", 0, 0.3333, 0.5], ["S", "4i", 0.276, 0, 0.3071], ["S", "8j", 0.2324, 0.1689, 0.6929]], "relaxed_in": "r²SCAN+rVV10", "before_relaxation": {"source": "a calculated one from the Alexandria database", "space_group": "C2/m", "cell": {"a": 6.482, "b": 11.289, "c": 7.831, "beta": 105.86}, "sites": [["K", "4g", 0, 0.1647, 0], ["Mn", "2c", 0, 0, 0.5], ["Zr", "4h", 0, 0.3332, 0.5], ["S", "4i", 0.2718, 0, 0.3112], ["S", "8j", 0.2316, 0.1687, 0.6908]]}}, "values": {"formation_energy_eV_per_atom": -1.672, "energy_above_hull_meV_per_atom": 0, "cohesive_energy_eV_per_atom": 4.92, "band_gap_eV": 1.29, "gap_is_direct": true, "least_direct_gap_eV": 1.29, "density_g_per_cm3": 3.15, "volume_Å3_per_atom": 24.36, "magnetic_order": "antiferromagnetic", "kind_of_order_is_decided_in_this_method": true, "net_moment_μB_per_formula_unit": 0.0, "dimensions_of_bonding": 3, "is_polar": false, "nearest_neighbours_Å": {"Zr–S": 2.57, "Mn–S": 2.61, "K–S": 3.13}, "neighbours": {"K": "6 S (2 at 3.13 and 4 at 3.14 Å)", "Mn": "6 S at 2.61 Å [MnS₆ octahedron]", "Zr": "6 S (4 at 2.57 and 2 at 2.58 Å) [ZrS₆ octahedron]", "S1": "2 Zr at 2.57 Å, 1 Mn at 2.61 Å and 2 K at 3.14 Å", "S2": "2 Zr at 2.57 and 2.58 Å, 1 Mn at 2.61 Å and 2 K at 3.13 and 3.14 Å"}, "shortest_distances_of_other_pairs_Å": {"K–K": 3.68, "Mn–Zr": 3.73, "Zr–Zr": 3.73}, "lowest_mixture_of_other_formulas": [{"formula": "K2Zr2S5", "space_group": "P2_1/m", "share_of_atoms": 0.818, "formation_energy_eV_per_atom": -1.769, "structure_is_from": "our own calculations"}, {"formula": "MnS", "space_group": "F-43m", "share_of_atoms": 0.182, "formation_energy_eV_per_atom": -1.103, "structure_is_from": "the Materials Project"}], "energy_above_that_mixture_meV_per_atom": -24}, "notes_on_the_results": {"notes": ["Through its 6 S, Mn shares edges with 6 Zr. Through its 6 S, Zr shares edges with 3 Mn and 3 Zr. That count leaves out K.", "The formation energy is relative to bcc K, antiferromagnetic δ-Mn (lower in r²SCAN+rVV10 than its usual form), ω-Zr (lower in r²SCAN+rVV10 than its usual form) and orthorhombic S₈.", "The MnS in the mixture lies 13 meV per atom below its usual form, which is in space group Fm-3m (COD 9008675).", "The relaxed crystal is itself among the listed phases, one from Alexandria."], "on_the_method": {"known_error": "On compounds with a large volume per atom in our tests, it missed measured formation enthalpies by 0.06 eV per atom and volumes by 1.7% on average. Its competing phases and elements may have used any of our builds. Put on one zero, their energies agreed within 0.13 meV per atom in nine of ten, but about one magnetic run in fifty ended in another state."}}, "run_times": {"relaxation_and_ground_state": ["The learned potential PET-OMat, first guess at the structure, which DFT may not use (11 atoms): 7 s on 4 vCPUs (Intel Xeon).", "r²SCAN+rVV10 single point, 8 runs (spin-polarised): from 10 s (11 atoms, 36 k-points, light settings) to 31 s (11 atoms, 40 k-points) on 4 vCPUs (Intel Xeon), summing to 2.7 min.", "r²SCAN+rVV10 single point, 5 runs (spin-polarised): from 8 s (22 atoms, 18 k-points, light settings) to 32 s (22 atoms, 90 k-points) on 16 vCPUs (Intel Xeon), summing to 77 s.", "r²SCAN+rVV10 relaxation (11 atoms, 40 k-points, spin-polarised, 5 steps): 10 s on 16 vCPUs (Intel Xeon).", "r²SCAN+rVV10 single point (22 atoms, 90 k-points, spin-polarised): 64 s on 32 vCPUs (Intel Xeon).", "r²SCAN+rVV10 single point with band energies, 2 runs (22 atoms, 90 k-points, spin-polarised): 32 s (bands at 29 k-points) and 61 s (bands at 109 k-points) on 16 vCPUs (Intel Xeon).", "Together these used 93 vCPU-minutes."]}}